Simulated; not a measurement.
{"formula": "Ta2Nb3C4", "space_group": "C2/m", "property": "orbital make-up of the electronic states", "method": {"name": "r²SCAN, with Löwdin's projections of the states", "program": "our DFT code", "known_error": "In our tests on 61 crystals, our DFT code and VASP agreed within 0.05 eV on a centre and 1 point on a share nine times in ten, but another choice of orbitals often changes a share by 10 to 60% of itself, and typically moves a centre by 0.1 eV, or by 0.3 for an early metal's d and 0.7 for a metal's p."}, "notes": ["Our DFT code projects the states on free atoms' orbitals, made orthogonal by Löwdin's method, and our own script averages over energy, so counts and shares are approximate.", "A shell's centre is the mean energy of the middle 80% of its filled states, over all its element's atoms, and its marks are the means around their 10% and 90% points. Its count includes its share of the bonds, so a formally empty shell has one too.", "Energies are from the Fermi level, and states are counted down to −17 eV. A shell may have gaps between its marks, so its centre is a mean and needn't be a level. Weight in a distant band can pull a mark far out, and the centre too.", "Densities of states are of both spins, and are converged to about 5%, except beside narrow peaks and in dips. Those at the Fermi level are averaged over about 0.1 eV, so beside a steep edge they take in its tail.", "The rest of the states lies in shells that aren't named, such as most elements' outer s, or in no orbital, as between the atoms. Most metals' empty p shells aren't projected on, so their neighbours' counts and shares take in part of that weight.", "These states are calculated without spin–orbit coupling, which would split Ta 5d."], "values": {"filled_shells": {"Ta 5d": {"electrons_per_atom": 3.8, "centre_eV": -3.79, "lower_mark_eV": null, "upper_mark_eV": -0.7}, "Nb 4d": {"electrons_per_atom": 4.0, "centre_eV": null, "lower_mark_eV": null, "upper_mark_eV": -1.0}, "C 2p": {"electrons_per_atom": 3.2, "centre_eV": -4.89, "lower_mark_eV": -6.7, "upper_mark_eV": -2.8}}, "states_at_the_fermi_level_per_eV_per_atom": 0.28, "mean_states_per_eV_per_atom_in_ranges_from_the_fermi_level": {"−1.5 to 0 eV": 0.3, "−0.3 to 0 eV": 0.28, "0 to 0.3 eV": 0.3, "0 to 1.5 eV": 0.47}, "shares_at_the_fermi_level_percent": {"Nb 4d": 44, "Ta 5d": 35, "C 2p": 16, "the rest": 5}, "states_at_the_fermi_level_per_eV_per_atom_of_its_element": {"Ta 5d": 0.44, "Nb 4d": 0.36, "C 2p": 0.1}}, "structure": {"cell": {"a": 10.423, "b": 3.164, "c": 7.719, "beta": 120}, "sites": [["Ta", "4i", 0.3959, 0, 0.6084], ["Nb", "2a", 0, 0, 0], ["Nb", "4i", 0.2053, 0, 0.8045], ["C", "4i", 0.1994, 0, 0.3062], ["C", "4i", 0.3987, 0, 0.0999]], "relaxed_in": "r²SCAN", "starting_structure": "a calculated one from the Alexandria database"}, "ground_state": {"method": "r²SCAN", "program": "our DFT code", "energy_above_hull_meV_per_atom": 33, "magnetic_order": "none"}, "notes_on_the_results": {"notes": ["Part of Nb 4d lies far down, among the s bands, which pull its lower mark down to −9.8 eV, and can pull its centre too, which comes out at −4.27 eV, so neither is given as a value.", "Part of Ta 5d lies far down, among the s bands, which pull its lower mark down to −9.2 eV, so that isn't given as a value.", "Within 1.5 eV of the Fermi level the density of states, per eV and atom and averaged over about 0.1 eV, is highest (0.63) at +0.75 eV. Within 1.5 eV of the Fermi level it is lowest (0.26) at −1.10 eV."]}, "run_times": {"this_property": ["Our DFT code, r²SCAN single point with density of states (9 atoms, 12×12×12 k-mesh, 22×22×22 k-mesh for the density of states): 68 s on 16 vCPUs (AMD EPYC)."]}}